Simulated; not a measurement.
{"formula": "B4C", "space_group": "R-3m", "property": "relaxed structure and ground state", "method": {"name": "r²SCAN+D3", "program": "dft", "in_general": "The crystal is relaxed with density functional theory in a plane-wave PAW code, using r²SCAN+D3, with spin. That is r²SCAN, a meta-GGA functional, with the D3(BJ) correction for dispersion forces. DFT starts from a learned potential's guess (PET-MAD or PET-OMat) where that lies near the starting structure, and from the starting structure too where the guess goes far. A few collinear magnetic orders are tried wherever a moment survives, and the relaxation keeps the starting symmetry unless such an order lowers it. All this is at 0 K, for perfectly ordered crystals, without zero-point energy, spin–orbit coupling or a Hubbard U. D3 adds an attraction between pairs of atoms, whose strength goes by their elements and their numbers of neighbours. It is used with Becke–Johnson damping and without its three-body term. D4 has one, but its pair terms differ too, since they depend on charges and have other fitted numbers. In the binding between layers, chains or molecules, that difference outweighed the triples in about half of 38 crystals that we compared. For some elements the pairs' strength can change abruptly with the number of neighbours, which put steps of up to 75 meV per atom in the energies of their measured crystals as we scaled the cells. Such steps turned up with Cr, Mn, Fe, Co, Ni, Ge, Mo, Tc, Ru, Pd, In, Sn, W, Re, Tl and Pb, though seldom with some of them.", "caveats": ["This is the ideal B₁₂(CCC) structure that was first published. Real boron carbide has mostly B₁₁C icosahedra and C–B–C chains, and a model of that is calculated apart."]}, "structure": {"cell": {"a": 5.617, "c": 12.041}, "sites": [["B", "18h", 0.1079, 0.8921, 0.3861], ["B", "18h", 0.1659, 0.8341, 0.1405], ["C", "3a", 0, 0, 0], ["C", "6c", 0, 0, 0.11]], "relaxed_in": "r²SCAN+D3", "starting_structure": "a calculated one from the Materials Project", "before_relaxation": {"space_group": "R-3m", "cell": {"a": 5.634, "c": 12.077}, "sites": [["B", "18h", 0.108, 0.892, 0.3861], ["B", "18h", 0.1659, 0.8341, 0.1405], ["C", "3a", 0, 0, 0], ["C", "6c", 0, 0, 0.1099]]}}, "values": {"volume_Å3_per_atom": 7.31, "density_g_per_cm3": 2.51, "formation_energy_eV_per_atom": -0.048, "band_gap_eV": 1.78, "least_direct_gap_eV": 1.82, "magnetic_order": "none"}, "notes_on_the_results": {"notes": ["Relaxed B₄C: space group R-3m, 15 atoms in the primitive cell, 7.31 Å³ per atom, 2.51 g/cm³", "Neighbours: B1 has 6 B (1 at 1.71, 3 at 1.78 and 2 at 1.82 Å). B2 has 1 C at 1.66 Å and 5 B (2 at 1.75 and 3 at 1.78 Å). C1 has 2 C at 1.32 Å (180° apart). C2 has 1 C at 1.32 Å and 3 B at 1.66 Å.", "Formation energy: −0.048 eV per atom, from α-rhombohedral B (space group R-3m) and graphite (space group P6_3/mmc).", "Magnetism: no moments survive from a start with parallel spins.", "Band gap (r²SCAN+D3): 1.78 eV, indirect, from a point near k = (0.33, 0, 0.29) to a point near k = (0.54, 0, 0.17). At their nearest, the two edges' k-points lie 0.28 Å⁻¹ apart. The least direct gap is 1.82 eV, at the zone-boundary point k = (0.5, 0, 0.5). Here k is in the reciprocal axes of the conventional cell."]}, "run_times": {"this_calculation": ["The learned potential PET-MAD, first guess at the structure, which DFT may not use (15 atoms): 11 s on 4 vCPUs (AMD EPYC).", "r²SCAN+D3 single point, 2 runs (15 atoms): 5 s (7×7×7 k-mesh) and 28 s (80 k-points, spin-polarised) on 4 vCPUs (Intel Xeon).", "r²SCAN+D3 relaxation (15 atoms, 80 k-points, 5 steps): 9 s on 4 vCPUs (Intel Xeon).", "r²SCAN+D3 single point with band energies, 3 runs (15 atoms, 80 k-points): from 3 s (bands at 15 k-points) to 10 s (bands at 67 k-points) on 4 vCPUs (Intel Xeon), summing to 17 s.", "s-dftd3, D3 dispersion energies at several volumes (15 atoms): 1 s on 4 vCPUs (AMD EPYC).", "Together these used 4.7 vCPU-minutes."]}}